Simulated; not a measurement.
{"formula": "CaMg6Ni6", "space_group": "Immm", "property": "Bader charges", "method": {"name": "r²SCAN, with Bader's analysis of the density", "program": "our DFT code", "known_error": "In our tests on over 100 crystals, our DFT code's and VASP's mean charges of an element differed by 0.01 e in the median, and by about 0.3 e at most, in perchlorates, where our DFT code's match a calculation with all the electrons."}, "notes": ["Sites are numbered by element in the order of the structure's list, and are given only where an element's atoms differ by 0.05 e or more.", "A Bader charge is not an oxidation state: in a salt it's usually smaller, and in an alloy it also counts how the atoms share the space.", "Our own script averages the atoms' charges, and gives any maximum of the density on a bond between two like atoms of a non-metal or metalloid to those atoms.", "Electrons between the atoms, as in an electride, count as an atom's unless the density has a maximum there."], "structure": {"cell": {"a": 5.106, "b": 8.757, "c": 8.93}, "sites": [["Ca", "2a", 0, 0, 0], ["Mg", "4g", 0, 0.3323, 0], ["Mg", "4i", 0, 0, 0.3464], ["Mg", "4j", 0.5, 0, 0.187], ["Ni", "4h", 0, 0.2632, 0.5], ["Ni", "8k", 0.25, 0.25, 0.25]], "relaxed_in": "r²SCAN", "starting_structure": "a calculated one from the Alexandria database"}, "values": {"mean_charges_e": {"Ca": 1.25, "Mg": 1.42, "Ni": -1.63}, "charges_of_unlike_sites_e": {"Mg1": 1.38, "Mg2": 1.45, "Mg3": 1.45, "Ni1": -1.58, "Ni2": -1.66}, "mean_basin_volumes_Å3": {"Ca": 13.8, "Mg": 7.0, "Ni": 24.0}}, "ground_state": {"method": "r²SCAN", "program": "our DFT code", "energy_above_hull_meV_per_atom": 56, "magnetic_order": "none"}, "run_times": {"this_property": ["Our DFT code, r²SCAN single point with Bader charges (13 atoms, 500 k-points): 16 s on 16 vCPUs (AMD EPYC)."]}}